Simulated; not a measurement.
{"subject": "Segregation of C as an interstitial to the coincidence interface of tetragonal MoSi2(110) with β-Si3N4(0001)", "series": ["Guests as interstitials at the coincidence interface of tetragonal MoSi2(110) with β-Si3N4(0001), in which the guest changes", "C as an interstitial at the interfaces of MoSi2 (C11b), in which the other material or the faces that meet changes"], "method": "Plane-wave PAW r²SCAN, at a cutoff of 510 eV, with no spin–orbit coupling, zero-point energy or entropy. The periodic cell has 110 sites and one guest for every 0.53 nm² of the interface, 7.8 Å from its images. Its size is fixed, and its second interface, whose atoms are held, is 13.6 Å away across the MoSi2. The learned potential PET-MAD proposed forms at the interface from 66 starts. r²SCAN relaxed 6 of those forms, mostly the likeliest to be lowest. The perfect crystal, in a cell of 81 sites, was searched likewise. Throughout, the perfect crystal included, the guest is an added atom. It may prefer another sort of site, which isn't compared here. A guest beside a vacancy wasn't tried, and a large one may lie lower there. Nor was it tried on the sites of the Si3N4 or inside that, where it may lie lower. Relaxations ran to 0.015 eV/Å, looser than the program's default, on 6 k-points with a Gaussian smearing of 0.25 eV. Each energy is a single point on 42 k-points, at a smearing of 0.15 eV, with a search for lower electronic states, extrapolated to no smearing. In those the program solves a few k-points and interpolates to the rest, which isn't its default, and the search's trials take a coarser mesh. The other cells' meshes are about as dense. The other methods are such single points on r²SCAN's lowest structures, scaled to their own volume of MoSi2: PBEsol (480 eV, lengths × 0.9978) and RPBE (480 eV, lengths × 1.0101). Neighbours are an element's atoms up to 1.25 times as far as its nearest. A segregation energy is a form's energy less that of the guest's lowest form in the perfect crystal, so a negative one means that the interface binds it. The perfect crystal's two low forms were also relaxed in r²SCAN in a cell of 432 sites, where that method puts the other one lower. That changes its lowest energy by -0.12 eV in r²SCAN, -0.04 eV in PBEsol and -0.03 eV in RPBE, and the segregation energies count from there. Whether the guest would dissolve or precipitate isn't tested.", "known_errors": "In our tests on 6 cases at interfaces, twice the area moved the lowest segregation energy by 0.04 eV on average (8% of the mean size, and at most 0.11 eV), and the change in the work of separation by 0.07 eV on average (8% of the mean size, and at most 0.18 eV). Harder searches on other potentials found a form over 0.05 eV lower, in the bulk or at the interface, in none of 20 random cases, and on the faces in 4 of 20. None of those tests had a compound wire or SiO2. An added guest in a conducting compound has many forms. In MoSi2 and WSi2 a defect's energy can converge slowly with the cell's size. So a weak binding's sign may differ at a lower coverage. ", "lab_check": "Too few measurements could be compared to pass or fail our segregation energies at interfaces. Against the only one, a loosely measured enthalpy at Al's interface with Al₂O₃, r²SCAN bound the guest too weakly, by 57% of the measured size.", "clean_interface": {"method": "r²SCAN", "surface_cells_of_wire_and_partner": [3, 1], "angle_between_their_shortest_lattice_vectors_deg": 29.9, "wire_strain_percent": 0, "partner_principal_strains_percent": [3.1, 2.8], "wire_thickness_A": 13.6, "partner_thickness_A": 12.1, "wire_atoms_in_a_full_layer": 9, "wire_atoms_added_at_the_interface": 0, "wires_outer_layers": [{"atoms": 9, "spacing_from_the_partners_first_layer_A": 2.05}], "pairs_across_the_interface": {"Mo-N": {"shortest_A": 2.8}, "Mo-Si": {"shortest_A": 2.46, "within_3.18_A": {"pairs_per_nm2": 5.6, "mean_A": 2.51}}, "Si-N": {"shortest_A": 1.77, "within_2.18_A": {"pairs_per_nm2": 7.5, "mean_A": 1.89}}, "Si-Si": {"shortest_A": 2.51, "within_2.66_A": {"pairs_per_nm2": 7.5, "mean_A": 2.57}}}, "work_of_separation_J_m2": 2.25, "work_of_adhesion_against_a_perfect_face_J_m2": 2.25, "work_of_parting_one_layer_within_the_wire_J_m2": 3.57, "found_by": "learned potentials' searches over translations and the number of the wire's formula units, with the lowest forms relaxed in r²SCAN. The orientation and termination were chosen, and the interface was kept sharp."}, "in_the_perfect_crystal": [{"form": "interstitial", "r²SCAN": {"nearest_site_of_the_clean_cell_A": 1.62, "guest_to_neighbours_A": {"Si": [1.84, 1.84, 1.95], "Mo": [2.03, 2.19]}, "guest_Voronoi_volume_A3": 8.4, "largest_move_of_the_host_A": 0.23, "guest_Bader_charge_e": -2.57, "guest_Hirshfeld_moment_muB": 0.0}, "PBEsol": {"guest_Hirshfeld_moment_muB": 0.0}, "RPBE": {"guest_Hirshfeld_moment_muB": 0.0}}, {"form": "interstitial", "r²SCAN": {"nearest_site_of_the_clean_cell_A": 1.29, "guest_to_neighbours_A": {"Si": [1.7, 1.7], "Mo": [2.23, 2.23, 2.3, 2.3]}, "guest_Voronoi_volume_A3": 8.8, "largest_move_of_the_host_A": 0.42, "guest_Bader_charge_e": -2.6, "guest_Hirshfeld_moment_muB": 0.0, "above_the_lowest_eV": 0.05}}], "at_the_interface": [{"form": "interstitial, 1.4 Å from the plane", "such_places_per_nm2": 1.88, "r²SCAN": {"nearest_site_of_the_clean_cell_A": 1.44, "guest_to_neighbours_A": {"Si": [1.85, 1.87], "Mo": [2.12, 2.12, 2.16]}, "guest_Voronoi_volume_A3": 9.8, "largest_move_of_the_host_A": 0.52, "guest_Bader_charge_e": -2.27, "guest_Hirshfeld_moment_muB": 0.0, "segregation_energy_eV": -4.86}, "PBEsol": {"guest_Hirshfeld_moment_muB": 0.0}, "RPBE": {"guest_Hirshfeld_moment_muB": 0.0}}, {"form": "interstitial, 0.3 Å from the plane, towards the Si3N4", "such_places_per_nm2": 1.88, "r²SCAN": {"nearest_site_of_the_clean_cell_A": 1.01, "guest_to_neighbours_A": {"N": [1.29]}, "guest_Voronoi_volume_A3": 11.1, "largest_move_of_the_host_A": 0.53, "guest_Bader_charge_e": -0.03, "guest_Hirshfeld_moment_muB": 0.0, "segregation_energy_eV": -4.2}}, {"form": "interstitial, 1.3 Å from the plane", "such_places_per_nm2": 1.88, "r²SCAN": {"nearest_site_of_the_clean_cell_A": 1.34, "guest_to_neighbours_A": {"Si": [1.79, 1.84], "Mo": [2.11, 2.18, 2.22]}, "guest_Voronoi_volume_A3": 10.4, "largest_move_of_the_host_A": 0.72, "guest_Bader_charge_e": -2.28, "guest_Hirshfeld_moment_muB": 0.0, "segregation_energy_eV": -4.2}}, {"form": "interstitial, 1.3 Å from the plane", "such_places_per_nm2": 1.88, "r²SCAN": {"nearest_site_of_the_clean_cell_A": 1.38, "guest_to_neighbours_A": {"Si": [1.77, 1.79], "Mo": [2.15, 2.18, 2.28]}, "guest_Voronoi_volume_A3": 10.7, "largest_move_of_the_host_A": 0.44, "guest_Bader_charge_e": -2.35, "guest_Hirshfeld_moment_muB": 0.0, "segregation_energy_eV": -3.73}}, {"form": "interstitial, on the plane", "such_places_per_nm2": 1.88, "r²SCAN": {"nearest_site_of_the_clean_cell_A": 1.26, "guest_to_neighbours_A": {"N": [1.4], "Si": [1.83, 1.97]}, "guest_Voronoi_volume_A3": 10.3, "largest_move_of_the_host_A": 1.05, "guest_Bader_charge_e": -1.18, "guest_Hirshfeld_moment_muB": 0.0, "segregation_energy_eV": -3.58}}, {"form": "interstitial, 0.2 Å from the plane", "such_places_per_nm2": 1.88, "r²SCAN": {"nearest_site_of_the_clean_cell_A": 1.2, "guest_to_neighbours_A": {"N": [1.43], "Si": [1.83, 1.93]}, "guest_Voronoi_volume_A3": 10.1, "largest_move_of_the_host_A": 0.66, "guest_Bader_charge_e": -1.29, "guest_Hirshfeld_moment_muB": 0.0, "segregation_energy_eV": -3.48}}], "lowest_form": {"segregation_energy_eV": {"r²SCAN": -4.86, "PBEsol": -4.35, "RPBE": -4.38}, "agreement": "The methods agree on the sign. In r²SCAN, PBEsol and RPBE the interface binds the guest. They span 0.51 eV, or 10% of the largest."}, "cohesion": {"method": "The cell is parted between its two materials by 13 Å of vacuum, with a dipole correction, and relaxed. The change in the work of separation is the guest's energy on the faces less that in its lowest form at the interface (Rice and Wang's measure), so a positive one strengthens it and a negative one embrittles it. This is ideal brittle parting, with no plasticity, and it matters only as far as the guest gathers there. r²SCAN relaxed 4 of the potential's forms on the faces. The two materials stay joined at the cell's second interface.", "lab_check": "This sort missed its lab check, of the sign of a guest's effect on adhesion. With the guest in the lowest form that counted on either face, r²SCAN (in some cases r²SCAN+rVV10) had the right sign in 12 of 13 cases where it lowers a measured adhesion, and in 6 of 11 where it raises one (3 of 11 before we found values on oxides' faces unsound, and stopped counting them). With the guest kept on the wire's face those were 9 of 13 and 9 of 11. Most of the measurements are loose, and a bare face can be far more reactive than a real one.", "doubts": ["Some of these results are doubtful; see the notes after them."], "with_the_guest_on_the_face_of_the_wire": {"form": "added, 0.9 Å beyond the outermost plane of the face of MoSi2", "r²SCAN": {"guest_to_neighbours_A": {"Si": [1.77, 1.77], "Mo": [2.39, 2.39]}, "largest_move_of_the_host_A": 0.22, "guest_Bader_charge_e": -2.27, "guest_Hirshfeld_moment_muB": 0.0, "change_in_work_function_eV": 0.63, "segregation_energy_eV": -3.91}, "PBEsol": {"guest_Hirshfeld_moment_muB": 0.0}, "RPBE": {"guest_Hirshfeld_moment_muB": 0.0}}, "with_the_guest_on_the_face_of_the_other_material": {"form": "added, 0.7 Å beyond the outermost plane of the face of Si3N4", "r²SCAN": {"guest_to_neighbours_A": {"N": [1.23]}, "largest_move_of_the_host_A": 1.34, "guest_Bader_charge_e": 0.22, "guest_Hirshfeld_moment_muB": 0.51, "change_in_work_function_eV": -0.32}, "PBEsol": {"guest_Hirshfeld_moment_muB": 0.46}, "RPBE": {"guest_Hirshfeld_moment_muB": 0.47}}, "notes_on_the_results": {"doubts": ["So its faces are metastable, and the value of a guest that disturbs them is unsure by up to about 0.3 eV.", "The bare Si3N4 is rough and soft. "]}}, "structure": {"about": "The lowest form at the interface, relaxed in r²SCAN, in Å, from the guest outwards. The interface is normal to z.", "cell": [[6.765, 3.918, 0.0], [-6.787, 3.918, 0.0], [-1.081, -1.004, 25.682]], "atoms": "C 0.00 0.00 0.00; Si 1.45 0.95 0.64; Si -1.40 -0.74 0.98; Mo 0.13 0.09 -2.11; Mo 1.23 -1.73 0.08; Mo -0.87 1.97 0.09; Si 0.78 -1.01 2.52; N -0.96 -0.75 2.63; N 1.33 0.75 2.48; Si -2.13 -1.22 -2.03; Si 0.16 -2.53 -2.06; Si -2.13 1.41 -2.05; Si 0.08 2.11 2.52; Si -3.29 0.73 0.14; Si -0.96 -3.24 0.12; Si 2.43 -1.20 -2.07; Si 0.16 2.72 -2.05; Si 2.41 1.40 -2.01; Mo -3.24 -1.98 0.13; Si 3.79 -0.80 0.84; Si 3.16 1.07 2.52; Si -1.01 -0.54 -4.28; Si -2.08 -0.70 3.93; N 1.20 -1.84 3.96; Si 1.26 0.78 -4.29; N 3.72 -0.59 2.59; N -0.80 2.09 3.99; Mo -4.37 0.11 -2.08; Mo 1.26 -1.84 -4.31; Mo -1.01 2.08 -4.31; N -3.18 0.68 3.75; Mo 4.69 0.08 -2.10; Si -2.54 2.32 3.89; Si -3.28 0.77 -4.28; Si 0.67 -0.95 5.35; N -3.13 -2.10 3.99; Si -5.45 -0.30 0.78; N 1.36 0.68 5.30; N -1.09 -0.76 5.36; Si 3.52 -0.53 -4.31; Si 1.25 3.39 -4.31; Si 0.30 2.09 5.35; Mo 3.50 2.07 -4.31; N -5.62 -0.43 2.54; Si 3.12 0.87 5.36; Si -4.94 0.44 3.86; Mo 0.09 0.14 -6.51; N 3.83 -0.75 5.36; Si -2.16 -1.17 -6.52; Si 0.11 -2.47 -6.56; Si 2.36 -1.17 -6.53; Si -2.16 1.45 -6.57; Si 0.08 2.74 -6.55; N 1.16 -1.84 6.77; Si 2.36 1.45 -6.55; Si -2.08 -0.77 6.78; N -0.66 2.10 6.80; Si 5.76 0.76 -4.28; N -3.14 0.66 6.73; Si -2.42 2.28 6.76; N -5.43 -0.39 5.32; N -3.11 -2.21 6.79; Mo -4.41 0.14 -6.53; Mo 4.61 0.14 -6.53; Si 0.70 -0.98 8.21; N -1.06 -0.80 8.19; Si -4.90 0.46 6.74; N 1.41 0.64 8.23; Si 0.36 2.07 8.22; Si -1.07 -0.50 -8.74; Si 3.17 0.83 8.21; Si 1.21 0.81 -8.74; Mo 1.21 -1.80 -8.73; Mo -1.06 2.13 -8.76; N 3.91 -0.78 8.20; Si 3.46 -0.51 -8.79; Si -3.33 0.82 -8.88; Si 1.19 3.44 -8.80; Mo 3.45 2.14 -8.72; N -5.39 -0.40 8.17; N 1.22 -1.87 9.61; Si -2.03 -0.80 9.63; N -0.62 2.06 9.66; Si -2.37 2.25 9.61; N -3.09 0.63 9.66; N -3.07 -2.22 9.62; Si 5.70 0.81 -8.79; Si -4.85 0.43 9.59; Mo 0.03 0.20 -10.83; N -0.96 -0.80 11.00; Si 0.78 -1.01 11.07; Si 0.04 -2.36 -10.91; Si 2.36 1.49 -10.87; N 1.44 0.62 11.19; Si 0.37 2.02 11.12; Si -2.14 1.50 -11.18; Si 3.19 0.86 11.06; Si 0.22 2.72 -11.36; N 3.91 -0.75 10.99; Si 2.10 -0.99 -11.55; Mo 4.58 0.18 -10.92; Si -2.22 -1.25 -11.57; Mo -4.49 0.25 -11.04; N -5.35 -0.49 10.98; N 1.33 -1.98 12.39; Si -1.88 -0.78 12.48; N -0.67 2.14 12.54; N -3.05 0.63 12.49; N -3.02 -2.10 12.37; Si 4.34 -1.54 12.48; Si -4.81 0.32 12.40"}, "run_times": ["relaxations with the learned potential PET-MAD, which propose the guest's sites, 3 runs (81 to 110 atoms): 134 to 329 s each on 16 vCPUs (AMD EPYC).", "r²SCAN relaxation, 27 runs (81 to 111 atoms): 51 to 824 s each on 8 vCPUs (AMD EPYC, Intel Xeon).", "r²SCAN single point, with a search for lower electronic states, in the DFT code, 15 runs (81 to 111 atoms): 231 to 1,309 s each on 8 vCPUs (AMD EPYC).", "PBEsol stresses of the perfect crystal, for its lattice, in the DFT code (3 atoms): 20 s on 16 vCPUs (AMD EPYC).", "PBEsol single point, with a search for lower electronic states, in the DFT code, 9 runs (81 to 111 atoms): 141 to 701 s each on 8 vCPUs (AMD EPYC, Intel Xeon).", "RPBE stresses of the perfect crystal, for its lattice, in the DFT code (3 atoms): 19 s on 16 vCPUs (AMD EPYC).", "RPBE single point, with a search for lower electronic states, in the DFT code, 9 runs (81 to 111 atoms): 186 to 634 s each on 8 vCPUs (AMD EPYC, Intel Xeon).", "r²SCAN single point, with a search for lower electronic states, in the DFT code, in which at least one calculation stopped for want of memory (111 atoms): 1,541 s on 8 vCPUs (AMD EPYC).", "r²SCAN single point, with a search for lower electronic states, in the DFT code (111 atoms): 55 s on one H200.", "r²SCAN single point, with a search for lower electronic states, in the DFT code (111 atoms): 2,080 s on 16 vCPUs (Intel Xeon).", "PBEsol single point, with a search for lower electronic states, in the DFT code (111 atoms): 2,673 s on 16 vCPUs (Intel Xeon).", "RPBE single point, with a search for lower electronic states, in the DFT code (111 atoms): 348 s on 16 vCPUs (AMD EPYC).", "rev-vdW-DF2 stresses of the perfect crystal, for its lattice, in the DFT code (3 atoms): 36 s on 16 vCPUs (Intel Xeon).", "rev-vdW-DF2 single point, with a search for lower electronic states, in the DFT code, 2 runs (81 to 82 atoms): 119 to 213 s each on 8 vCPUs (AMD EPYC, Intel Xeon).", "r²SCAN relaxation, 2 runs (433 atoms): 17 to 21 s each on one H100.", "r²SCAN single point, with a search for lower electronic states, in the DFT code, 3 runs (432 to 433 atoms): 51 to 92 s each on one H100.", "PBEsol single point, with a search for lower electronic states, in the DFT code, 3 runs (432 to 433 atoms): 25 to 34 s each on one H100.", "RPBE single point, with a search for lower electronic states, in the DFT code, 3 runs (432 to 433 atoms): 22 to 35 s each on one H100.", "rev-vdW-DF2 single point, with a search for lower electronic states, in the DFT code, 3 runs (432 to 433 atoms): 28 to 34 s each on one H100."]}